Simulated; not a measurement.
{"formula": "K2Al2Si3O10", "space_group": "Fdd2", "property": "phonon spectrum", "method": {"name": "harmonic phonons by finite displacements in r²SCAN", "program": "The DFT code for the forces and phonopy 4.13 for the interpolation, with our own scripts for the force constants and sums", "known_error": "In our tests of r²SCAN on insulators without moments, the highest optical frequency at Γ, without any longitudinal shift, was typically 1.3% from the measured one (91 crystals) and the entropy at 298 K 1.2% (62), with nine in ten within about 6 and 4%, but one soft polar mode was 30% too low."}, "notes": ["The force constants are from frozen waves at 5 distinct wavevectors, on a superlattice that is at least 12 Å across.", "The LO–TO splitting is from Born charges and ε∞ found by perturbation theory with r²SCAN.", "The optical frequencies at Γ are without the shift of the longitudinal modes.", "The sums over the modes are given whether or not the crystal survives to each temperature, and leave out anharmonicity and thermal expansion.", "An instability between the calculated wavevectors could be missed, as could a weak one to a uniform strain.", "The Debye temperature is that of a Debye spectrum with the same mean frequency, and can lie far from the usual one, which rests on the sound waves.", "The dispersion's lines are in the reciprocal axes of the conventional cell, and run from Γ up to the wave that doubles the primitive cell. A point with * is interpolated, which is least sure for the lowest branches, and can make a real mode imaginary. At ζ = 0 the longitudinal modes have their shift for that direction. Only the lowest and the highest modes are listed, and … stands for the rest.", "Wavevectors q are in the reciprocal axes of the conventional cell. After ≡ comes the shortest equivalent one.", "The remaining notes are on the crystal's structure and ground state.", "The gap in r²SCAN is typically 20 to 30% too narrow, by our tests."], "values": {"has_imaginary_modes": false, "highest_frequency_cm-1": 1141, "optical_frequencies_at_gamma_cm-1": [37, 41, 44, 51, 74, 79, 82, 84, 90, 92, 94, 96, 106, 118, 124, 125, 131, 133, 135, 146, 148, 148, 161, 182, 187, 201, 202, 209, 240, 253, 256, 267, 273, 276, 295, 298, 298, 299, 320, 326, 332, 337, 340, 354, 370, 373, 375, 396, 409, 410, 412, 422, 425, 435, 447, 455, 461, 490, 493, 536, 537, 570, 606, 606, 610, 615, 644, 647, 666, 677, 684, 715, 723, 733, 740, 742, 757, 760, 772, 927, 931, 941, 953, 974, 978, 991, 998, 1002, 1015, 1022, 1024, 1041, 1045, 1046, 1063, 1066, 1085, 1097, 1111], "highest_longitudinal_frequency_at_gamma_cm-1": 1141, "frequencies_at_zone_boundary_cm-1": {"q = (0, 0, 1) ≡ (1, 1, 0)": [33, 33, 51, 51, 62, 62, 70, 70, 76, 76, 87, 87, 96, 96, 101, 101, 126, 126, 128, 128, 143, 143, 149, 149, 150, 150, 162, 162, 187, 187, 255, 255, 256, 256, 271, 271, 281, 281, 293, 293, 313, 313, 332, 332, 350, 350, 350, 350, 370, 370, 408, 408, 409, 409, 420, 420, 435, 435, 455, 455, 493, 493, 537, 537, 603, 603, 620, 620, 630, 630, 640, 640, 709, 709, 713, 713, 735, 735, 752, 752, 761, 761, 934, 934, 948, 948, 986, 986, 996, 996, 1016, 1016, 1022, 1022, 1044, 1044, 1055, 1055, 1071, 1071, 1130, 1130], "q = (0, 1, 0)": [35, 35, 38, 38, 67, 67, 74, 74, 77, 77, 83, 83, 94, 94, 104, 104, 108, 108, 126, 126, 139, 139, 145, 145, 149, 149, 189, 189, 202, 202, 230, 230, 252, 252, 262, 262, 296, 296, 302, 302, 315, 315, 321, 321, 339, 339, 355, 355, 383, 383, 403, 403, 417, 417, 425, 425, 436, 436, 459, 459, 491, 491, 535, 535, 596, 596, 611, 611, 628, 628, 642, 642, 708, 708, 723, 723, 731, 731, 751, 751, 766, 766, 929, 929, 951, 951, 984, 984, 1001, 1001, 1007, 1007, 1023, 1023, 1048, 1048, 1062, 1062, 1068, 1068, 1130, 1130], "q = (1/2, 1/2, 1/2)": [36, 39, 47, 49, 55, 57, 65, 72, 85, 88, 90, 95, 96, 98, 105, 110, 111, 113, 119, 130, 140, 148, 155, 164, 168, 176, 185, 190, 191, 201, 210, 213, 219, 234, 242, 244, 267, 274, 290, 302, 308, 313, 323, 343, 346, 356, 372, 378, 385, 400, 405, 413, 417, 421, 432, 435, 448, 451, 455, 459, 492, 500, 538, 539, 558, 565, 582, 597, 602, 608, 680, 683, 697, 706, 712, 721, 740, 743, 748, 759, 774, 786, 930, 933, 935, 939, 977, 988, 990, 1001, 1024, 1025, 1032, 1039, 1041, 1043, 1060, 1064, 1085, 1098, 1101, 1104], "q = (1, 0, 0)": [40, 40, 49, 49, 56, 56, 69, 69, 78, 78, 88, 88, 94, 94, 103, 103, 110, 110, 127, 127, 133, 133, 145, 145, 155, 155, 191, 191, 196, 196, 209, 209, 260, 260, 280, 280, 292, 292, 295, 295, 311, 311, 329, 329, 344, 344, 353, 353, 389, 389, 401, 401, 408, 408, 420, 420, 430, 430, 462, 462, 491, 491, 536, 536, 595, 595, 617, 617, 637, 637, 662, 662, 683, 683, 718, 718, 737, 737, 747, 747, 765, 765, 935, 935, 951, 951, 977, 977, 998, 998, 1007, 1007, 1024, 1024, 1044, 1044, 1065, 1065, 1093, 1093, 1110, 1110]}, "dispersion_cm-1": {"(ζ, 0, 0)": {"ζ = 0": [0, 0, 0, 37, 44, 51, 63, 74, 82, 84, 86, 92, 94, 95, 96, 106, 118, "…", 1066, 1085, 1097, 1104, 1119], "ζ = 1/2*": [26, 34, 39, 42, 47, 53, 61, 73, 75, 85, 86, 89, 93, 98, 104, "…", 1065, 1087, 1101, 1102, 1117], "ζ = 1": [40, 40, 49, 49, 56, 56, 69, 69, 78, 78, 88, 88, 94, 94, 103, 103, 110, 110, 127, 127, 133, 133, 145, 145, 155, 155, 191, 191, 196, 196, "…", 1024, 1024, 1044, 1044, 1065, 1065, 1093, 1093, 1110, 1110]}, "(0, ζ, 0)": {"ζ = 0": [0, 0, 0, 37, 41, 44, 55, 74, 79, 83, 84, 90, 94, 96, 106, 109, 118, "…", 1063, 1066, 1085, 1111, 1141], "ζ = 1/2*": [24, 29, 35, 38, 50, 53, 57, 74, 80, 80, 83, 85, 93, 94, 104, "…", 1064, 1066, 1077, 1119, 1138], "ζ = 1": [35, 35, 38, 38, 67, 67, 74, 74, 77, 77, 83, 83, 94, 94, 104, 104, 108, 108, 126, 126, 139, 139, 145, 145, 149, 149, 189, 189, 202, 202, "…", 1023, 1023, 1048, 1048, 1062, 1062, 1068, 1068, 1130, 1130]}, "(0, 0, ζ)": {"ζ = 0": [0, 0, 0, 37, 41, 51, 56, 74, 79, 82, 84, 90, 92, 96, 98, 106, 124, "…", 1063, 1085, 1097, 1111, 1112], "ζ = 1/2*": [30, 35, 50, 51, 54, 57, 62, 70, 77, 89, 92, 93, 93, 102, 102, "…", 1065, 1083, 1099, 1101, 1105], "ζ = 1": [33, 33, 51, 51, 62, 62, 70, 70, 76, 76, 87, 87, 96, 96, 101, 101, 126, 126, 128, 128, 143, 143, 149, 149, 150, 150, 162, 162, 187, 187, "…", 1022, 1022, 1044, 1044, 1055, 1055, 1071, 1071, 1130, 1130]}}, "density_of_states": {"bin_width_cm-1": 100, "percent_of_modes": [14, 16, 9, 10, 12, 5, 6, 9, 0, 7, 11, 2]}, "mean_frequency_cm-1": 475, "mean_frequency_by_element_cm-1": {"K": 91, "Al": 485, "Si": 601, "O": 512}, "debye_temperature_of_the_mean_frequency_K": 911, "widest_gap_cm-1": 139, "branch_groups": [{"branches": 60, "range_cm-1": [0, 466], "kinetic_energy_percent": {"O": 57, "K": 20, "Si": 12, "Al": 10}}, {"branches": 2, "range_cm-1": [484, 506], "kinetic_energy_percent": {"O": 77, "Si": 18}}, {"branches": 2, "range_cm-1": [535, 539], "kinetic_energy_percent": {"O": 94}}, {"branches": 18, "range_cm-1": [556, 788], "kinetic_energy_percent": {"O": 43, "Al": 29, "Si": 28}}, {"branches": 4, "range_cm-1": [927, 953], "kinetic_energy_percent": {"O": 74, "Si": 22}}, {"branches": 16, "range_cm-1": [974, 1141], "kinetic_energy_percent": {"O": 72, "Si": 26}}], "zero_point_energy_meV_per_atom": 88.3, "vibrational_free_energy_meV_per_atom": {"50 K": 88, "100 K": 86, "200 K": 76, "298 K": 60, "600 K": -21, "1000 K": -180}, "vibrational_entropy_J_per_K_mol_atoms": {"50 K": 2.2, "100 K": 6.0, "200 K": 12.9, "298 K": 18.7, "600 K": 32.1, "1000 K": 43.7}, "isochoric_heat_capacity_J_per_K_mol_atoms": {"50 K": 3.7, "100 K": 7.4, "200 K": 12.7, "298 K": 16.4, "600 K": 21.6, "1000 K": 23.6}, "isochoric_specific_heat_at_298_K_J_per_g_K": 0.739, "mean_on_site_force_constant_N_per_m": {"K": 24, "Al": 471, "Si": 780, "O": 353}, "rms_displacement_along_one_axis_at_298_K_Å": {"K": 0.203, "Al": 0.093, "Si": 0.091, "O": 0.124}, "rms_displacement_along_one_axis_at_0_K_Å": {"K": 0.076, "Al": 0.047, "Si": 0.044, "O": 0.063}, "rms_displacement_by_axis_at_298_K_Å": {"K": {"a": 0.24, "b": 0.176, "c": 0.186}, "Al": {"a": 0.1, "b": 0.09, "c": 0.087}, "Si": {"a": 0.094, "b": 0.091, "c": 0.087}, "O": {"a": 0.129, "b": 0.119, "c": 0.124}}}, "structure": {"cell": {"a": 16.891, "b": 18.171, "c": 6.496}, "sites": [["K", "16b", 0.0504, 0.1836, 0], ["Al", "16b", 0.035, 0.0977, 0.4847], ["Si", "8a", 0, 0, 0.8671], ["Si", "16b", 0.1063, 0.4716, 0.7427], ["O", "16b", 0.0422, 0.0637, 0.7353], ["O", "16b", 0.0524, 0.1936, 0.476], ["O", "16b", 0.0613, 0.4193, 0.9046], ["O", "16b", 0.0671, 0.4613, 0.5121], ["O", "16b", 0.1015, 0.057, 0.3095]], "relaxed_in": "r²SCAN", "starting_structure": "a calculated one from the Materials Project"}, "ground_state": {"method": "r²SCAN", "program": "dft", "energy_above_hull_meV_per_atom": 23, "magnetic_order": "none"}, "notes_on_the_results": {"notes": ["The zone's boundary is listed only where a wave doubles the cell. The softest mode there has 76% of its kinetic energy on K and 14% on O. K moves furthest."]}, "run_times": {"this_property": ["r²SCAN single point (34 atoms, 24 k-points): 30 s on 4 vCPUs (AMD EPYC).", "r²SCAN single point, 232 runs: from 6 s (34 atoms, 24 k-points) to 25 s (68 atoms, 12 k-points) on 16 vCPUs (AMD EPYC), summing to 66 min.", "r²SCAN DFPT permittivity and Born charges with their ground state (34 atoms, 24 k-points, further k-points of its own for the field's response): 27 s on 16 vCPUs (AMD EPYC).", "phonopy, phonon spectrum and thermal properties from given force constants (34 atoms): 14 s on 4 vCPUs (AMD EPYC).", "phonopy, phonon density of states from given force constants (34 atoms): 7 s on 4 vCPUs (AMD EPYC).", "phonopy, phonon dispersion from given force constants (34 atoms): 2 s on 4 vCPUs (AMD EPYC).", "Together these used 18 vCPU-hours."]}}